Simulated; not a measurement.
{"formula": "NiSi2", "space_group": "Fm-3m", "property": "dilute substitutional solute", "of": {"solute": "Pt"}, "method": {"name": "r²SCAN supercell, relaxed in a fixed cell and corrected for its strain", "program": "dft", "known_error": "In pure non-magnetic metals, plain r²SCAN missed 22 measured heats of solution by 0.13 eV on average and up to 0.5, 32 changes of volume by 0.6 Å³ and up to 3.8, with transition metals' the worst, and 18 bindings with a vacancy by 0.07 eV and up to 0.2, and all three heats at saturation were 0.3 to 0.7 eV too high; no compound was checked."}, "notes": ["One atom of Pt took the place of one of Si or Ni in a supercell of 48 atoms that repeats every 9.3 Å, and the atoms were relaxed in the fixed cell. Each of two unlike sites was calculated.", "No site between the atoms was calculated. Each relaxation kept its starting symmetry, so a lower form with less would have been missed. Zero-point motion and the entropy of vibrations are left out."], "values": {"replaces": "Si", "heat_of_solution_from_its_element_eV": -1.4, "chemical_potential_of_the_replaced_atom_for_that_heat_from_its_element_eV": -0.1, "heat_of_solution_at_saturation_eV": -0.1, "change_of_volume_Å3_per_solute_atom": -0.9, "strongest_binding_with_a_neighbouring_vacancy_that_is_not_rare_at_that_chemical_potential_eV": -1.05, "that_vacancy_is_of": "Si"}, "structure": {"cell": {"a": 5.384}, "sites": [["Ni", "4a", 0, 0, 0], ["Si", "8c", 0.25, 0.25, 0.25]], "relaxed_in": "r²SCAN", "starting_structure": "a measured one from the Crystallography Open Database"}, "ground_state": {"method": "r²SCAN", "program": "dft", "energy_above_hull_meV_per_atom": 0, "magnetic_order": "none"}, "notes_on_the_results": {"notes": ["Its heat of solution on Si is −1.40 eV, counted from fcc Pt (space group Fm-3m), so dissolving it gives off heat. That is for the growth of the host that favours the solute most, with a chemical potential, counted from the element at 0 K, of −0.10 eV for Si, in equilibrium with solid NiSi from the Materials Project. It would be −1.01 eV on Ni, in the growth that favours each. So those differences aren't site preferences. In a growth in which the host is poorest in Si, the Pt prefers the site of Si to that of Ni by 0.60 eV. In a growth in which the host is poorest in Ni, the Pt prefers the site of Si to that of Ni by 0.29 eV. At saturation the heat on Si is −0.10 eV, with chemical potentials, counted from the elements at 0 K, of −1.30 eV for Pt and −0.10 eV for Si, in equilibrium with solid NiSi from the Materials Project and solid NiPtSi₂ (structure by analogy). That heat depends on how stable solid NiPtSi₂ really is, for which only a predicted structure was used. With little or no cost even then, it may dissolve far beyond the dilute limit, or form a compound that isn't listed.", "Relaxing moves the nearest atoms: 4 Ni by 0.24 Å outwards on average; 6 Si by 0.12 Å inwards on average. By the cell's stress and the host's bulk modulus, each atom of Pt would shrink the crystal by 0.9 Å³, or 7% of a mean atom's volume. The Pt has next to no moment.", "Its binding energy with a vacancy of Si at 2.69 Å is −1.05 eV, so they repel. There the Pt, which is on Si, moves 0.12 Å away from the empty site. With other neighbours it is 0.66 eV for Ni at 2.33 Å. Each is counted from the solute and the vacancy in cells of their own, with every cell corrected for its strain. A lone vacancy takes 0.14 eV on Si and 1.73 eV on Ni, in the growth for which the heat of solution is given. A kind that takes over 0.3 eV more than the cheapest is rare, and its binding doesn't count."]}, "run_times": {"this_property": ["Choice of a supercell: 4 s on 16 vCPUs (AMD EPYC).", "r²SCAN single point, 3 runs (3 atoms, 5,488 k-points): 6 to 7 s each on 4 vCPUs, summing to 19 s.", "r²SCAN single point, 14 runs: from 14 s (48 atoms, 3×3×3 k-mesh, spin-polarised) to 2.2 min (47 atoms, 7×7×7 k-mesh) on 16 vCPUs (AMD EPYC), summing to 9.4 min.", "r²SCAN relaxation in a fixed cell, 12 runs (3×3×3 k-mesh): from 10 s (47 atoms, 5 steps) to 43 s (47 atoms, 7 steps) on 16 vCPUs (AMD EPYC), summing to 4.2 min.", "Together these used 3.7 vCPU-hours.", "Its runs, timed or not, include those on the perfect crystal, but not any shared ones behind its elements' energies and its competing phases."]}}